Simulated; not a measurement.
{"formula": "Ta3C2P", "space_group": "P6_3/mmc", "property": "orbital make-up of the electronic states", "method": {"name": "r²SCAN, with Löwdin's projections of the states", "program": "our DFT code", "known_error": "In our tests on 61 crystals, our DFT code and VASP agreed within 0.05 eV on a centre and 1 point on a share nine times in ten, but another choice of orbitals often changes a share by 10 to 60% of itself, and typically moves a centre by 0.1 eV, or by 0.3 for an early metal's d and 0.7 for a metal's p."}, "notes": ["Our DFT code projects the states on free atoms' orbitals, made orthogonal by Löwdin's method, and our own script averages over energy, so counts and shares are approximate.", "A shell's centre is the mean energy of the middle 80% of its filled states, over all its element's atoms, and its marks are the means around their 10% and 90% points. Its count includes its share of the bonds, so a formally empty shell has one too.", "Energies are from the Fermi level, and states are counted down to −17 eV. A shell may have gaps between its marks, so its centre is a mean and needn't be a level. Weight in a distant band can pull a mark far out, and the centre too.", "Densities of states are of both spins, and are converged to about 5%, except beside narrow peaks and in dips. Those at the Fermi level are averaged over about 0.1 eV, so beside a steep edge they take in its tail.", "The rest of the states lies in shells that aren't named, such as most elements' outer s, or in no orbital, as between the atoms. Most metals' empty p shells aren't projected on, so their neighbours' counts and shares take in part of that weight.", "These states are calculated without spin–orbit coupling, which would split Ta 5d."], "structure": {"cell": {"a": 3.2, "c": 16.989}, "sites": [["Ta", "2a", 0, 0, 0], ["Ta", "4f", "1/3", "2/3", 0.1482], ["C", "4f", "1/3", "2/3", 0.5747], ["P", "2b", 0, 0, 0.25]], "relaxed_in": "r²SCAN", "starting_structure": "a calculated one from the Open Quantum Materials Database"}, "values": {"filled_shells": {"Ta 5d": {"electrons_per_atom": 3.9, "centre_eV": null, "lower_mark_eV": null, "upper_mark_eV": -0.8}, "C 2p": {"electrons_per_atom": 3.4, "centre_eV": -5.05, "lower_mark_eV": -7.2, "upper_mark_eV": -2.5}, "P 3p": {"electrons_per_atom": 3.6, "centre_eV": -4.74, "lower_mark_eV": -7.3, "upper_mark_eV": -1.9}}, "states_at_the_fermi_level_per_eV_per_atom": 0.35, "mean_states_per_eV_per_atom_in_ranges_from_the_fermi_level": {"−1.5 to 0 eV": 0.28, "−0.3 to 0 eV": 0.37, "0 to 0.3 eV": 0.28, "0 to 1.5 eV": 0.38}, "shares_at_the_fermi_level_percent": {"Ta 5d": 74, "C 2p": 13, "P 3p": 8, "the rest": 6}, "states_at_the_fermi_level_per_eV_per_atom_of_its_element": {"Ta 5d": 0.51, "C 2p": 0.13, "P 3p": 0.16}}, "ground_state": {"method": "r²SCAN", "program": "our DFT code", "energy_above_hull_meV_per_atom": 57, "magnetic_order": "none"}, "notes_on_the_results": {"notes": ["Part of Ta 5d lies far down, among the s bands, which pull its lower mark down to −10.4 eV, and can pull its centre too, which comes out at −4.53 eV, so neither is given as a value.", "Within 1.5 eV of the Fermi level the density of states, per eV and atom and averaged over about 0.1 eV, is highest (0.58) at +1.45 eV. Within 1.5 eV of the Fermi level it is lowest (0.084) at −1.05 eV."]}, "run_times": {"this_property": ["Our DFT code, r²SCAN single point with density of states (12 atoms, 507 k-points, 2,304-point k-mesh for the density of states): 15 s on 16 vCPUs (AMD EPYC)."]}}